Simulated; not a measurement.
{"film": "amorphous Ga–Zn oxide (Ga:Zn = 1:5)", "defect": "an oxygen vacancy", "series": "Oxygen vacancies in amorphous Ga–Zn oxide (Ga:Zn = 1:5), from site to site", "method": "Plane-wave PAW DFT in our DFT code, at the one k-point (¼, ¼, ¼) and at the film's own fixed lattice. r²SCAN found the structures, with the middle of a smooth cutoff at 330 eV in the searches and then at 540 eV. HSE06, DD-PBE0 and HISS are single points at those structures, at 510 eV. DD-PBE0 has 1/ε∞ = 0.288 of exact exchange, by the film's calculated ε∞, and HISS is a double range-separated hybrid. An even number of electrons was relaxed without spin, and then tested for a lower magnetic state in r²SCAN, but in the hybrids only at saddles with a narrow gap. \"HSE06, relaxed\" is no single point, but has each structure converged again in HSE06. At each charge DFT relaxed starting structures about the site, and for a full shell that stayed there a learned potential proposed more. The lowest form at the site was taken, which needn't be the lowest in the cell. Where hops were searched, it then settled, step by step, into any lower minimum that it reaches with its electrons kept, either over less than 0.2 eV or, if that minimum is no hop away, by a way no higher than its lowest hop. Values are for the settled form unless they say otherwise. A vacancy lies at that O site of the perfect film which is left over when all O are matched to those by the least movement, so it can move while trapped electrons stay on some of the same metals. An ionised one often settles at another site, and its main level then includes that move. Annealing, which wasn't done, would let an ionised one find lower sites and the glass close up further about it, and so raise its levels. A formation energy has the Fermi level at the conduction edge, counts O from ½O₂ and H from ½H₂ at rest, and has Kumagai and Oba's correction for a charge's images. A level (q/q′) is the Fermi level at which those charges tie. Levels are counted from the same method's conduction edge in the perfect cell, with its atoms at rest, so a negative one is in the gap and a positive one in the band. That edge is at Γ, from a 2×2×2 mesh. Electrons that spread over more than a quarter of the atoms are the band's, and give no value. Atoms' shares and charges, lengths and harmonic wavenumbers are r²SCAN's. A free energy adds the ideal gas and three modes for each atom that comes or goes, and no other change in the film's vibrations or edges. To see whether the glass itself had relaxed, each full shell's form was undone, with any missing O put back in the best of up to 25 holes. A form one hop away wasn't, and may include such a gain. It's the end of one of the lowest few hops, and others may end lower. In, Ga and Zn count as bonded to O within 2.65, 2.35 and 2.5 Å, and to H within 2.45, 2.2 and 2.25. A bond to O is broken or made if it passes that by 0.15 Å on both sides. Coordinates are in Å from the O, the vacant site, the H or the middle of two H.", "film's_making": "The film is modelled by 7 cubic, periodic and stoichiometric cells of 150 atoms, with no surface and no hydrogen of their own. A learned potential cooled each from a melt, at 30 K/ps from 1,900 to 700 K, at no pressure. Most compositions were cooled more slowly, but those like this one then tend to crystallise. 1 more of this film's cells was dropped for beginning to crystallise. r²SCAN relaxed the cells to zero pressure, though a cube keeps a shear stress of about 1 GPa, and aged them: it put a vacancy (neutral, and +2) or a proton at each O, or a hydride beside each metal atom, relaxed, undid that and relaxed again, and kept any form that was over 0.04 eV lower with no O–O or metal–metal bond. A wider search can still find lower ones. A sputtered or ALD film isn't made so, and its structure may differ.", "known_errors": "At 34 sites r²SCAN's search was repeated with twice the effort and another seed. Of their 60 forms, 49 kept their energy within 0.05 eV. Seven came out lower, by up to 0.4 eV (about 30% of r²SCAN's gap), and four higher, by up to 0.75. Forms in five compositions were relaxed again in cells eight times as large, in r²SCAN at the lower cutoff and with no new search. Some bare vacancies then gave their electrons to the band, and fell by 0.4 to 1.5 eV (30% of r²SCAN's gap or more), so the small cell can hold forms that a film wouldn't. They were all three neutral ones whose filled level lay within 0.3 eV of the conduction edge, three of 13 from there to 0.7, and seven of nine at +1 within 0.6, but none of 13 deeper forms. With electrons kept at the defect, 39 levels moved by 0.05 eV (root mean square; 4% of that gap), and 81 formation energies by 0.06, but 20 others, in which more than five atoms move over 0.5 Å, by 0.18 (15%). At the same structures, 16 r²SCAN levels differed in VASP by 0.04 eV, and 40 formation energies by 0.07 (root mean squares; 3 and 5% of the gap). From each method's conduction edge, 29 levels lay on average 0.57 eV higher in r²SCAN than in the RPA with G₀W₀'s edge, and 0.40 higher in HSE06 (19 and 14% of G₀W₀'s gap). DD-PBE0's and HISS's differed from the RPA's by 2 and 5% of it (root mean squares), though their gaps are 17% wider. Where the ionised vacancy barely stays at its site, how far it settles depends on the search. ", "lab_check": "We found no measured thermodynamic level or formation energy of this defect in an amorphous film, so those and their trends with composition are unchecked. In crystalline ZnO, each method makes the vacancy deep, with no stable +1 charge, as is observed. Its filled level's depth there was 32% (1.0 eV) less than its absorption peak's energy in HSE06, which misses our bar of 0.8 eV, and 9 to 11% less in DD-PBE0 and HISS. With no bar set, 53 neutral vacancies' filled levels in amorphous InGaZnO₄ were compared with the mean optical depths of states in two sorts of transistor, which were put down to vacancies only by comparison with DFT. On average HSE06's were 17 and 31% too shallow, DD-PBE0's 36 and 13% too deep, and HISS's within 15%. HSE06's gap of amorphous InGaZnO₄ is 21% under measured ones, and DD-PBE0's and HISS's are 8 to 9% over.", "cell": {"atoms": "Ga12 Zn60 O78", "side_Å": 12.29, "film's_density_g/cm³": 5.27}, "site": "cell 7, site 131 (GaZn3), an O that was chosen at random, apart from its cell's others", "that_O_in_the_perfect_film": {"its_metals_(and_how_many_O_each_has)": "Ga at 1.82 Å (4 O), Zn at 1.96 Å (4 O), Zn at 2.02 Å (4 O), Zn at 2.38 Å (4 O)", "Bader_charge_e": -1.3, "electron's_potential_energy_over_the_mean_at_O_eV": -0.24, "atoms_within_3.5_Å_xyz": "O 0.00 0.00 0.00; Ga 1.24 1.30 0.30; Zn -1.80 0.78 0.01; Zn 0.18 -1.82 -0.85; Zn 0.10 -1.42 1.90; O -0.78 -2.58 0.73; O 1.11 1.54 2.11; O -0.52 -1.39 -2.59; O 2.78 0.92 -0.69; O -1.96 1.31 1.88; O 2.04 -1.54 1.88; Ga -0.50 1.10 2.96; O -3.23 -0.45 -0.38; O 1.41 3.10 -0.32"}, "cell's_gap_eV": {"r²SCAN": 1.29, "HSE06": 2.47, "DD-PBE0": 3.54, "HISS": 3.37, "HSE06, relaxed": 2.52}, "calculated_static_permittivity_in_the_correction": 11.1, "charges": [{"charge": "+2", "starting_structures": "27, of which 11 went to another place or bonding", "has_settled_at_another_O_site": {"its_metals_(and_how_many_O_each_has)": "Ga at 1.86 Å (4 O), Ga at 1.87 Å (4 O), Zn at 1.92 Å (4 O)", "Bader_charge_e": -1.31, "electron's_potential_energy_over_the_mean_at_O_eV": -0.35}, "from_the_chosen_site_Å": 2.99, "film's_change": {"furthest_move": "O by 2.49 Å", "move_over_0.5_Å": "10 O, 3 Zn and 2 Ga", "bonds_broken": "3 Ga–O and 3 Zn–O", "bonds_made": "3 Ga–O and 4 Zn–O"}, "atoms_within_3.5_Å_xyz": "Ga -1.70 -0.79 -0.20; Zn 0.53 -0.69 2.02; O -1.25 -1.52 1.38; O 0.52 1.27 2.09; O -1.21 -1.84 -1.55; O -2.76 0.61 -0.65; O 2.12 -1.83 -1.70; Zn -1.27 2.01 2.33; O 0.89 1.07 -3.06; O 2.12 -1.83 1.86; O -0.84 2.93 -1.64", "formation_energy_eV": {"r²SCAN": 3.95, "HSE06": 4.23, "DD-PBE0": 5.13, "HISS": 5.05, "HSE06, relaxed": 4.23}, "of_which_the_images'_correction_in_r²SCAN_eV": 0.38, "a_lower_form_one_hop_away": {"hop": "the vacancy moves", "barrier_in_r²SCAN_eV": 0.45, "formation_energy_eV": {"r²SCAN": 3.7, "HSE06": 3.9, "DD-PBE0": 4.79, "HISS": 4.79, "HSE06, relaxed": 3.94}}, "formation_energy_at_the_chosen_site,_before_it_settles_eV": {"r²SCAN": 4.48, "HSE06": 4.82, "DD-PBE0": 5.76, "HISS": 5.82, "HSE06, relaxed": 4.85}}, {"charge": "+1", "starting_structures": "4, of which 1 gave electrons to the conduction band and 1 trapped their charge elsewhere in the film", "trapped_electrons": {"of_the_highest_filled_level": "Ga with 3 O has 25% (and gains 0.51 e), Zn with 3 O has 13% (and gains 0.18 e)", "closest_of_those_metals": "Ga–Zn at 2.83 Å, against 3.10 in the perfect film"}, "film's_change": {"furthest_move": "O by 0.78 Å", "move_over_0.5_Å": "2 O and 1 Zn", "bonds_broken": "1 Zn–O", "bonds_made": "2 Zn–O"}, "trapped_electrons'_Kohn–Sham_level_eV": {"r²SCAN": -1.45, "HSE06": -2.31, "DD-PBE0": -3.33, "HISS": -3.05, "HSE06, relaxed": -2.19}, "formation_energy_eV": {"r²SCAN": 4.31, "HSE06": 4.48, "DD-PBE0": 4.98, "HISS": 5.13, "HSE06, relaxed": 4.48}, "of_which_the_images'_correction_in_r²SCAN_eV": 0.15}, {"charge": "0", "starting_structures": "39", "trapped_electrons": {"of_the_highest_filled_level": "Ga with 3 O has 23% (and gains 0.75 e), Zn with 3 O has 18% (and gains 0.41 e)", "closest_of_those_metals": "Ga–Zn at 2.44 Å, against 3.10 in the perfect film"}, "film's_change": {"furthest_move": "O by 0.74 Å", "move_over_0.5_Å": "2 O, 1 Zn and 1 Ga", "bonds_broken": "2 Zn–O", "bonds_made": "4 Zn–O"}, "atoms_within_3.5_Å_xyz": "Ga 0.80 1.38 0.04; Zn -1.57 0.77 -0.05; O 0.98 1.35 1.95; Zn -0.14 -2.41 -0.87; O -0.73 -2.42 0.97; Zn 0.21 -1.55 2.27; O 2.61 1.00 -0.63; O -0.39 -1.36 -2.51; O -2.00 1.10 1.87; Ga -0.56 1.05 2.96; O -3.16 -0.37 -0.39; O 2.09 -1.64 1.98", "trapped_electrons'_Kohn–Sham_level_eV": {"r²SCAN": -1.02, "HSE06": -1.78, "DD-PBE0": -2.75, "HISS": -2.38, "HSE06, relaxed": -1.77}, "formation_energy_eV": {"r²SCAN": 3.49, "HSE06": 3.32, "DD-PBE0": 3.37, "HISS": 3.59, "HSE06, relaxed": 3.32}, "a_lower_form_one_hop_away": {"hop": "the vacancy moves", "barrier_in_r²SCAN_eV": 0.84, "formation_energy_eV": {"r²SCAN": 3.21, "HSE06": 3.03, "DD-PBE0": 3.11, "HISS": 3.39, "HSE06, relaxed": 3.03}}}], "level_(+2/0)_from_the_conduction_edge_eV": {"r²SCAN": -0.23, "HSE06": -0.45, "DD-PBE0": -0.88, "HISS": -0.73, "HSE06, relaxed": -0.46}, "that_level_with_the_lower_forms_one_hop_away_eV": {"r²SCAN": -0.25, "HSE06": -0.43, "DD-PBE0": -0.84, "HISS": -0.7, "HSE06, relaxed": -0.45}, "stable_charge_at_the_conduction_edge,_before_any_hop": {"r²SCAN": "0", "HSE06": "0", "DD-PBE0": "0", "HISS": "0", "HSE06, relaxed": "0"}, "those_methods_agree_on_it": true, "levels_with_every_charge_at_the_chosen_site_eV": {"(+2/0)": {"r²SCAN": -0.49, "HSE06": -0.75, "DD-PBE0": -1.2, "HISS": -1.11, "HSE06, relaxed": -0.77}, "(+2/+1)": {"r²SCAN": -0.17, "HSE06": -0.34, "DD-PBE0": -0.78, "HISS": -0.69, "HSE06, relaxed": -0.37}, "(+1/0)": {"r²SCAN": -0.82, "HSE06": -1.16, "DD-PBE0": -1.61, "HISS": -1.54, "HSE06, relaxed": -1.17}}, "correlation_energy_U_there,_the_second_electron's_level_less_the_first's_eV": {"r²SCAN": -0.65, "HSE06": -0.82, "DD-PBE0": -0.83, "HISS": -0.84, "HSE06, relaxed": -0.8}, "notes": ["At charge +2, the film doesn't go back once the defect is undone, but in r²SCAN stays 0.66 eV over where it began."], "note_on_the_runs": "A run of rough relaxations has up to four, with the time of all and the steps of the longest.", "run_times": ["rough r²SCAN relaxations of a search, in our DFT code, 56 runs (149 to 150 atoms): 77 to 2,597 s each on 4 vCPUs (AMD EPYC, Intel Xeon).", "relaxations with a learned potential, and not DFT, 2 runs (149 atoms): 5 to 7 s each on one shared H100.", "r²SCAN relaxation and single point, in our DFT code, 5 runs (149 to 150 atoms): 158 to 659 s each on 8 vCPUs (AMD EPYC, AMD EPYC 9755, Intel Xeon).", "single points in HSE06, DD-PBE0, HISS, with the search for lower states, in our DFT code, 3 runs (149 atoms): 37 to 82 s each on one H100.", "HSE06 relaxation and single point, in our DFT code, 2 runs (149 atoms): 19 to 38 s each on one H100.", "single points in HSE06, DD-PBE0, HISS, with the search for lower states, in our DFT code (149 atoms): 1,461 s on 16 vCPUs (Intel Xeon Platinum 8488C).", "HSE06 relaxation and single point, in our DFT code, 2 runs (149 atoms): 512 to 579 s each on 16 vCPUs (Intel Xeon 6975P-C).", "the molecule O₂ in each method, in our DFT code (2 atoms): 270 s on 8 vCPUs (AMD EPYC).", "r²SCAN force constants by finite differences, in our DFT code (150 atoms): 133 s on 8 vCPUs (AMD EPYC).", "rough r²SCAN relaxations of a search, in our DFT code (150 atoms): 8 s on one H200.", "r²SCAN relaxation and single point, in our DFT code (150 atoms): 10 s on one H200.", "single points in HSE06, DD-PBE0, HISS, with the search for lower states, in our DFT code (150 atoms): 32 s on one H200.", "HSE06 relaxation and single point, in our DFT code (150 atoms): 17 s on one H200.", "single points in r²SCAN, HSE06, DD-PBE0, HISS, with the search for lower states, in our DFT code (150 atoms): 103 s on one H200.", "single points in HSE06, with the search for lower states, in our DFT code (150 atoms): 28 s on one H200."]}